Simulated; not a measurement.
{"formula": "Cs2Li2FeO4", "space_group": "P-1", "property": "band gap", "method": {"name": "HSE06, without phonons or spin–orbit coupling", "program": "dft", "known_error": "In our tests on 44 magnetic insulators of 3d metals, HSE06 missed the measured gap, mostly an edge of absorption, by 0.7 eV on average, and was usually too wide."}, "notes": ["Whether the gap is direct is judged in the zone of the magnetic cell, which is twice as large as the crystal's primitive cell and folds its bands.", "Excitations within a partly filled d shell can absorb light far below this gap.", "The remaining notes are on the crystal's structure and ground state.", "r²SCAN+U can choose the wrong magnetic order, or give one to a crystal that really has none."], "structure": {"cell": {"a": 5.678, "b": 5.829, "c": 9.38, "alpha": 75.83, "beta": 81.54, "gamma": 85.68}, "sites": [["Cs", "2i", 0.1595, 0.0124, 0.2867], ["Cs", "2i", 0.2639, 0.7095, 0.9858], ["Li", "2i", 0.1863, 0.4144, 0.4457], ["Li", "2i", 0.4064, 0.8108, 0.5805], ["Fe", "2i", 0.3234, 0.3699, 0.7038], ["O", "2i", 0.1474, 0.6036, 0.5904], ["O", "2i", 0.2508, 0.2174, 0.8894], ["O", "2i", 0.3384, 0.1451, 0.5942], ["O", "2i", 0.4422, 0.4506, 0.2813]], "relaxed_in": "r²SCAN+U (U = 2.5 eV on Fe)", "starting_structure": "a guess, made by putting other elements into another crystal's structure, and relaxing or resizing it with learned potentials"}, "values": {"band_gap_eV": 2.53, "gap_type": "direct", "least_direct_gap_eV": 2.53, "sizes_of_the_largest_moments_within_atomic_spheres_μB": {"Fe": 3.01, "O": 0.14}}, "ground_state": {"method": "r²SCAN+U", "program": "dft", "energy_above_hull_meV_per_atom": 1, "band_gap_eV": 1.25, "magnetic_order": "antiferromagnetic"}, "run_times": {"this_property": ["HSE06 single point with band energies (36 atoms, 16 k-points, bands at 5 k-points, spin-polarised): 87 s on 32 vCPUs (AMD EPYC)."]}}